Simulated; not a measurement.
{"formula": "Cs2ScV3F12", "space_group": "R-3m", "property": "plasma frequency and Fermi velocity", "method": {"name": "r²SCAN+U (U = 1 eV on V)", "program": "The DFT code and BoltzTraP2 26.3.1", "known_error": "In our tests on 28 metals, its plasma frequencies missed the measured ones by 13% in the median and were mostly too high, most of all in the magnets Fe and FeSn, at 1.7 and 2.6 times the measured."}, "notes": ["BoltzTraP2 interpolated the bands from 1469 irreducible k-points. The sums over the Fermi surface are at 300 K, without spin–orbit coupling. The plasma frequency is Drude's, unscreened. All electrons are taken to have one mean free path λ, which isn't calculated. Correlations that make electrons heavier are left out.", "These figures depend on the U, and this method can leave a real Mott insulator metallic.", "These are the figures of the magnetic order that is given, and can change much with that order.", "The remaining notes are on the crystal's structure and ground state.", "r²SCAN+U can choose the wrong magnetic order, or give one to a crystal that really has none."], "caution": "Some of these results are doubtful; see the notes after them.", "structure": {"cell": {"a": 7.45, "c": 18.659}, "sites": [["Cs", "6c", 0, 0, 0.379], ["Sc", "3a", 0, 0, 0], ["V", "9d", 0.5, 0, 0.5], ["F", "18h", 0.1292, 0.8708, 0.94], ["F", "18h", 0.1288, 0.8712, 0.191]], "relaxed_in": "r²SCAN+U (U = 1 eV on V)", "starting_structure": "a calculated one from the Alexandria database"}, "values": {"plasma_frequency_eV": 0.32, "rms_fermi_velocity_1e5_m_per_s": 1.02, "resistivity_times_mean_free_path_1e-16_ohm_m2": 504, "lowest_plasma_frequency_eV": 0.01, "highest_plasma_frequency_eV": 0.39, "resistivity_times_mean_free_path_along_best_axis_1e-16_ohm_m2": 336, "resistivity_times_mean_free_path_along_worst_axis_1e-16_ohm_m2": null, "spin_polarisation_of_current_percent": 100}, "ground_state": {"method": "r²SCAN+U", "program": "dft", "energy_above_hull_meV_per_atom": 0, "magnetic_order": "ferromagnetic", "kind_of_order_is_decided_in_this_method": false}, "notes_on_the_results": {"notes": ["The plasma frequency is 0.39 eV in the ab plane and 0.01 along c, with a root mean square of 0.32.", "The resistivity times λ is 336 × 10⁻¹⁶ Ω m² in the ab plane and over 100000 along c, with a harmonic mean of 504. A product of over 999 isn't given as a value, since it is only rough, and the k-mesh's noise can make it far too low.", "The mean plasma frequency is 0.32 eV for the majority spin and 0.00 eV for the minority spin, which add in squares. In these sums the two spins have 0.06 and 0.00 states per eV and atom. With one relaxation time, the current's spin polarisation is 100%, in favour of the majority spin.", "A plasma frequency under 0.2 eV may be mostly the k-mesh's noise.", "In this method it has few carriers, whose number rests on a slight overlap of the bands, so these figures are only rough.", "The remaining notes are on the crystal's structure and ground state.", "The magnetic order is undecided, since the lowest states are too close to rank with confidence.", "The crystal comes out as a metal with its U, which suits insulators: a U favours moments, and an order of charges or orbitals that would open a gap can be missed."]}, "run_times": {"this_property": ["r²SCAN+U single point with band energies, 9 runs (18 atoms, 400 k-points, spin-polarised): from 52 s (bands at 40 k-points) to 4.8 min (bands at 1,469 k-points) on 16 vCPUs, summing to 16 min.", "BoltzTraP2, band interpolation and Boltzmann transport, 5 runs (18 atoms, 3 bands): from 3 s (40 irreducible k-points) to 11 s (1,469 irreducible k-points) on 4 vCPUs (AMD EPYC), summing to 26 s.", "Together these used 4.3 vCPU-hours."]}}